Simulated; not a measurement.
{"series": "Permittivity and gap: perovskite ATiO₃ with 2 In for Ti and 1 O vacancy in 8 formula units, in the lowest arrangement found, stress-free", "what_changes": "A", "about": "These values are gathered from the members' own records, and the series may have further members that aren't given here. A pair of members is compared in the methods that have both. The methods disagree on it if two put it in opposite orders, each by more than any stated margin, and it's otherwise too close to tell if one is within that margin. Signs are counted likewise. A percentage is null where the mean size is within the margin. Agreement between methods doesn't show that they're right.", "quantities": [{"quantity": "1000 over the mean static permittivity", "methods_and_checks": [{"for": ["Ba"], "about": "DFT in VASP at 0 K, in small ordered cells, from structures that the learned potential PET-MAD proposed. Each functional has its own relaxations. A ferroelectric cell's permittivity is that of one frozen domain. So a dopant or strain that makes it more polar can lower it here, and yet raise it at room temperature, by bringing the Curie point nearer. No such permittivity has a check against measurements. Of the checks against measurements that bear on such cells, r²SCAN+rVV10 passed 2 and missed 3, as the members' records say. It missed the check of changes with doping and alloying. A doped cell is one arrangement in one shape of cell, either of which can decide the sign of a change."}, {"for": ["Ca"], "about": "DFT in VASP at 0 K, in small ordered cells, from structures that the learned potential PET-MAD proposed. Each functional has its own relaxations. A ferroelectric cell's permittivity is that of one frozen domain. So a dopant or strain that makes it more polar can lower it here, and yet raise it at room temperature, by bringing the Curie point nearer. No such permittivity has a check against measurements. Of the checks against measurements that bear on such cells, r²SCAN+rVV10 passed 2 and missed 3, as the members' records say. It missed the check of changes with doping and alloying. A doped cell is one arrangement in one shape of cell, either of which can decide the sign of a change. Undoped CaTiO₃'s permittivity in r²SCAN+rVV10 is about 290 to 590 along its axes, against a measured 170 at room temperature (quoted by Železný and others)."}, {"for": ["Sr"], "about": "DFT in VASP at 0 K, in small ordered cells, from structures that the learned potential PET-MAD proposed. Each functional has its own relaxations. A ferroelectric cell's permittivity is that of one frozen domain. So a dopant or strain that makes it more polar can lower it here, and yet raise it at room temperature, by bringing the Curie point nearer. No such permittivity has a check against measurements. Of the checks against measurements that bear on such cells, r²SCAN+rVV10 passed 2 and missed 3, as the members' records say. It missed the check of changes with doping and alloying. A doped cell is one arrangement in one shape of cell, either of which can decide the sign of a change. Undoped SrTiO₃ is slightly ferroelectric here in r²SCAN+rVV10 and PBEsol, but not in the LDA, so a change that undoes this can raise its permittivity. The real crystal isn't polar even when cold, because of its ions' quantum motion, which is left out here."}], "members": [{"member": "Ba", "note": "By formal charges, its ions' shifts give a polarisation in µC/cm² of 14.3 in r²SCAN+rVV10, 14.5 in PBEsol and 12 in the LDA. Its own record lists a doubt.", "r²SCAN+rVV10": 35.1, "PBEsol": 31.2, "LDA": 26.1}, {"member": "Ca", "note": "By formal charges, its ions' shifts give a polarisation in µC/cm² of 7.6 in r²SCAN+rVV10, 8.4 in PBEsol and 7.3 in the LDA. Its own record lists a doubt.", "r²SCAN+rVV10": 14.8, "PBEsol": 16.0, "LDA": 15.1}, {"member": "Sr", "note": "By formal charges, its ions' shifts give a polarisation in µC/cm² of 10.4 in r²SCAN+rVV10, 12.4 in PBEsol and 9.9 in the LDA. Its own record lists a doubt.", "r²SCAN+rVV10": 10.5, "PBEsol": 10.1, "LDA": 12.1}], "agreement": {"margin": 0.4, "all methods": {"on_each_member's_sign": {"agree": 3, "disagree": 0}, "on_each_pair's_order": {"agree": 3, "disagree": 0}}, "PBEsol against r²SCAN+rVV10": {"on_each_member's_sign": {"agree": 3, "disagree": 0}, "on_each_pair's_order": {"agree": 3, "disagree": 0}, "mean_difference": -1.03, "mean_absolute_difference_as_percent_of_the_mean_size": 9.1, "mean_absolute_difference_in_changes_between_members_as_percent_of_their_mean_size": 20.7}, "LDA against r²SCAN+rVV10": {"on_each_member's_sign": {"agree": 3, "disagree": 0}, "on_each_pair's_order": {"agree": 3, "disagree": 0}, "mean_difference": -2.37, "mean_absolute_difference_as_percent_of_the_mean_size": 18.0, "mean_absolute_difference_in_changes_between_members_as_percent_of_their_mean_size": 43.1}}}, {"quantity": "the permittivity between fields of ±1 MV/cm along the most polarisable axis", "methods_and_checks": ["DFT in VASP at 0 K, in small ordered cells, from structures that the learned potential PET-MAD proposed. Each functional has its own relaxations. Of the checks against measurements that bear on such cells, r²SCAN+rVV10 passed none and missed 1, as the members' records say. A doped cell is one arrangement in one shape of cell, either of which can decide the sign of a change."], "members": [{"member": "Ba", "note": "The field switches it in the LDA. Its own record lists a doubt.", "r²SCAN+rVV10": 30.3, "PBEsol": 36.5, "LDA": 94.7}, {"member": "Ca", "note": "Its own record lists a doubt.", "r²SCAN+rVV10": 84.2, "PBEsol": 86.0, "LDA": 67.0}, {"member": "Sr", "note": "Its own record lists a doubt.", "r²SCAN+rVV10": 98.9, "PBEsol": 104.0, "LDA": 83.3}], "agreement": {"margin": 2.5, "all methods": {"on_each_member's_sign": {"agree": 3, "disagree": 0}, "on_each_pair's_order": {"agree": 1, "disagree": 2}}, "PBEsol against r²SCAN+rVV10": {"on_each_member's_sign": {"agree": 3, "disagree": 0}, "on_each_pair's_order": {"agree": 3, "disagree": 0}, "mean_difference": 4.37, "mean_absolute_difference_as_percent_of_the_mean_size": 6.1, "mean_absolute_difference_in_changes_between_members_as_percent_of_their_mean_size": 6.4}, "LDA against r²SCAN+rVV10": {"on_each_member's_sign": {"agree": 3, "disagree": 0}, "on_each_pair's_order": {"agree": 1, "disagree": 2}, "mean_difference": 10.5, "mean_absolute_difference_as_percent_of_the_mean_size": 45.5, "mean_absolute_difference_in_changes_between_members_as_percent_of_their_mean_size": 119.0}}}, {"quantity": "the gap, in eV", "methods_and_checks": ["DFT in VASP at 0 K, in small ordered cells, from structures that the learned potential PET-MAD proposed. Each functional has its own relaxations, but for the hybrids and any G₀W₀, which are on the r²SCAN+rVV10 structures. Of the checks against measurements that bear on such cells, HSE06 passed 1 and missed none, as the members' records say. A doped cell is one arrangement in one shape of cell, either of which can decide the sign of a change."], "members": [{"member": "Ba", "note": "Its own record lists a doubt.", "r²SCAN+rVV10": 2.89, "PBEsol": 2.63, "LDA": 2.59, "HSE06": 4.03, "dielectric-dependent hybrid": 4.25}, {"member": "Ca", "note": "Its own record lists a doubt.", "r²SCAN+rVV10": 2.72, "PBEsol": 2.38, "LDA": 2.29, "HSE06": 3.86, "dielectric-dependent hybrid": 4.03}, {"member": "Sr", "note": "Its own record lists a doubt.", "r²SCAN+rVV10": 2.45, "PBEsol": 2.09, "LDA": 2.02, "HSE06": 3.61, "dielectric-dependent hybrid": 3.78}], "agreement": {"margin": 0.02, "all methods": {"on_each_member's_sign": {"agree": 3, "disagree": 0}, "on_each_pair's_order": {"agree": 3, "disagree": 0}}, "PBEsol against r²SCAN+rVV10": {"on_each_member's_sign": {"agree": 3, "disagree": 0}, "on_each_pair's_order": {"agree": 3, "disagree": 0}, "mean_difference": -0.32, "mean_absolute_difference_as_percent_of_the_mean_size": 11.9, "mean_absolute_difference_in_changes_between_members_as_percent_of_their_mean_size": 22.7}, "LDA against r²SCAN+rVV10": {"on_each_member's_sign": {"agree": 3, "disagree": 0}, "on_each_pair's_order": {"agree": 3, "disagree": 0}, "mean_difference": -0.387, "mean_absolute_difference_as_percent_of_the_mean_size": 14.4, "mean_absolute_difference_in_changes_between_members_as_percent_of_their_mean_size": 29.5}, "HSE06 against r²SCAN+rVV10": {"on_each_member's_sign": {"agree": 3, "disagree": 0}, "on_each_pair's_order": {"agree": 3, "disagree": 0}, "mean_difference": 1.15, "mean_absolute_difference_as_percent_of_the_mean_size": 42.7, "mean_absolute_difference_in_changes_between_members_as_percent_of_their_mean_size": 4.5}, "dielectric-dependent hybrid against r²SCAN+rVV10": {"on_each_member's_sign": {"agree": 3, "disagree": 0}, "on_each_pair's_order": {"agree": 3, "disagree": 0}, "mean_difference": 1.33, "mean_absolute_difference_as_percent_of_the_mean_size": 49.6, "mean_absolute_difference_in_changes_between_members_as_percent_of_their_mean_size": 11.4}}}]}